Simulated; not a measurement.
{"formula": "Zn3WN4", "space_group": "I-42m", "property": "effective masses", "method": {"name": "r²SCAN without spin–orbit coupling or phonons, as the bare bands' conductivity masses, averaged over each edge's carriers at 300 K", "program": "The DFT code and BoltzTraP2 26.3.1", "known_error": "In our tests against HSE06 with spin–orbit coupling, r²SCAN's mean masses were 8% off for the electrons of 12 semiconductors and 13% off for the holes of nine, which were mostly too light."}, "notes": ["A carrier's mass is the harmonic mean over directions.", "The distance to the next band is the least at one k-point, among the states within 0.1 eV of the edge.", "Coordinates of k are in the reciprocal axes of the conventional cell.", "The remaining notes are on the crystal's structure and ground state.", "The gap in r²SCAN is typically 20 to 30% too narrow, by our tests."], "caution": "Some of these results are doubtful; see the notes after them.", "values": {"electron_mass_mₑ": 0.74, "electron_masses_by_direction_mₑ": {"in the ab plane": 0.51, "along c": 6.4}, "electron_density_of_states_mass_mₑ": 1.4, "effective_density_of_conduction_states_at_300_K_per_cm3": 4.2e+19, "conduction_bottom_at": "zone-boundary point k = (0, 0, 1)", "distance_to_the_next_conduction_band_eV": 0.01, "hole_mass_mₑ": 1.4, "hole_masses_by_direction_mₑ": {"in the ab plane": 1.2, "along c": 2.4}, "hole_density_of_states_mass_mₑ": 4.9, "effective_density_of_valence_states_at_300_K_per_cm3": 2.7e+20, "valence_top_at": "near k = (0.42, 0, 0)", "distance_to_the_next_valence_band_eV": 0.16}, "structure": {"cell": {"a": 4.615, "c": 9.114}, "sites": [["Zn", "2a", 0, 0, 0], ["Zn", "4d", 0, 0.5, 0.25], ["W", "2b", 0, 0, 0.5], ["N", "8i", 0.2341, 0.2341, 0.3813]], "relaxed_in": "r²SCAN", "starting_structure": "a calculated one from the Alexandria database"}, "ground_state": {"method": "r²SCAN", "program": "dft", "energy_above_hull_meV_per_atom": 11, "magnetic_order": "none"}, "notes_on_the_results": {"notes": ["HSE06 puts the valence top at zone-boundary point k = (0.5, 0.5, 0), so the holes' masses may differ from these.", "The remaining notes are on the crystal's structure and ground state.", "The crystal lies 11 meV per atom above another structure of this formula, one from the Materials Project in space group Pmn2_1."]}, "run_times": {"this_property": ["r²SCAN single point with band energies, 4 runs (8 atoms, 5×5×5 k-mesh): from 8 s (bands at 66 k-points) to 14 s (bands at 285 k-points) on 4 vCPUs (AMD EPYC), summing to 43 s.", "r²SCAN single point with band energies, 2 runs (8 atoms, 5×5×5 k-mesh, bands at 320 k-points): 8 to 10 s each on 16 vCPUs (AMD EPYC).", "BoltzTraP2, band interpolation and Boltzmann transport (8 atoms, 4 bands, 596 irreducible k-points): 32 s on 4 vCPUs (AMD EPYC).", "Together these used 9.8 vCPU-minutes."]}}